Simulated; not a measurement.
{"formula": "YMg11Pd", "space_group": "C2/m", "property": "surface energy and work function", "of": {"face": "(0 1 0)", "terminations": ["2 Mg, with 2 Mg at 1.17 Å and 2 Mg at 2.11 Å beneath it as cut", "2 Mg, with 2 Mg at 0.94 Å and YMgPd at 2.40 Å beneath it as cut"]}, "method": {"name": "r²SCAN on a slab", "program": "dft", "known_error": "In our r²SCAN tests, work functions were 0.2 eV too low on average and up to 0.7 (37 faces of 16 crystals), and five elements' mean surface energies within 21% of measurement; compounds' are untested."}, "notes": ["The surface stress is rough: in our test on one face of a metal, it went from 0.8 to 1.9 N/m with the mesh and the thickness.", "The cut breaks 44.6 Mg–Mg (2.96 to 3.68 Å) and 5.0 Y–Mg (3.84 Å) bonds per nm², for the two new faces together.", "The slab's two sides differ, so its energy and stress are their means, and any pair of numbers is in the order of the terminations.", "The slab is bare and stoichiometric. A learned potential (PET-OMat) chose its cut and starting positions, from which r²SCAN relaxed it, with its middle held. A reconstruction may have been missed, and no other thickness was tried."], "values": {"mean_surface_energy_J_per_m2": 0.88, "work_function_eV": [3.91, 3.53], "mean_tensile_surface_stress_averaged_over_directions_N_per_m": 0.3, "outer_atoms_move_out_from_slab_middle_A": [{"Mg": 0.01}, {"Mg": -0.24}]}, "structure": {"cell": {"a": 5.682, "b": 14.29, "c": 7.597, "beta": 110.87}, "sites": [["Y", "2a", 0, 0, 0], ["Mg", "2c", 0, 0, 0.5], ["Mg", "4e", 0.25, 0.25, 0], ["Mg", "8j", 0.0961, 0.3978, 0.2181], ["Mg", "8j", 0.1903, 0.1683, 0.359], ["Pd", "2d", 0, 0.5, 0.5]], "relaxed_in": "r²SCAN", "starting_structure": "a calculated one from the Alexandria database", "slab": {"atoms": 26, "thickness_A": 14.3, "surface_cell": {"a": 5.68, "b": 7.6, "gamma": 110.9}}}, "ground_state": {"method": "r²SCAN", "program": "dft", "energy_above_hull_meV_per_atom": 20, "magnetic_order": "none"}, "notes_on_the_results": {"notes": ["Another cut of this face gives 0.85 J/m²."]}, "run_times": {"this_property": ["The learned potential PET-OMat, first guess at the structure, which DFT may not use (13 atoms): 8 s on 4 vCPUs (AMD EPYC).", "The learned potential PET-OMat, screening and relaxations of candidate slabs, 4 runs (at most 112 atoms): from 56 s (1 face) to 7.4 min (13 faces) on 16 vCPUs, summing to 11 min.", "r²SCAN relaxation in a fixed cell, 6 runs (cell with vacuum): from 29 s (26 atoms, 35 k-points, 4 steps) to 2.3 min (78 atoms, 14 k-points, 5 steps) on 16 vCPUs, summing to 6.9 min.", "r²SCAN single point, 11 runs: from 23 s (13 atoms, 10×10×10 k-mesh) to 2.0 min (78 atoms, 30 k-points, cell with vacuum) on 16 vCPUs, summing to 9.3 min.", "Together these used 7.3 vCPU-hours.", "These runs were for 6 cuts of its faces together."]}}